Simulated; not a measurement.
{"material": "amorphous SiO₂/largely crystalline HfO₂ with an oxide layer of 50% Al and 50% W", "family": "dipole layers between amorphous silica and largely crystalline hafnia", "design": {"dopant": "Al", "codopant": "W", "share": 50}, "added_cations_1e14_per_cm2": {"Al": 3.63, "W": 3.63}, "method": "Learned potentials made this structure. NEP89 quenched the two films, and PET-MAD relaxed them, and then, with every mass set to 25 u, melted the middle of the stack at 5000 K, held it at 3200 K for 4.5 ps, cooled it to 1400 K in 9 ps and then to 100 K, and relaxed it. r²SCAN at 500 eV (PAW, Γ point, dipole correction) then relaxed it for up to 12 steps, towards 0.12 eV/Å. Atoms tagged 0 stayed where the potentials put them, and those tagged 2 moved as one body. The undoped stacks' and crystalline oxides' values were calculated beforehand in the DFT code, with the same PAW files. A threshold shift is the vacuum step of a blank, which is the same stack with a layer of HfO₂, less this stack's.", "check_against_measurements": "This method missed its check: for six elements, differences between mean shifts were 0.32 V off, where 0.25 was allowed and predicting no change gives 0.44. That supports a large change's direction, and not its size. The other quantities are unchecked. Measured with Al alone, in other stacks: +40 mV for each 10¹⁴/cm² (Suarez-Segovia et al., IEEE Electron Device Letters), and +0.12 V for 0.56 nm of its oxide (Zheng et al., IEEE Transactions on Electron Devices, 2022). No measured shift was compared for W.", "limits": "There is no silicon channel, gate metal or fixed charge, and the layer was put at the interface by hand. The potentials have no explicit long-range electrostatics. PET-MAD's energies favour large dipoles more than r²SCAN's do, so it probably exaggerates differences between layers. The slab's free faces can set its gap. The melt's height is fixed by an assumed volume for each oxide, which the added thickness mostly repeats.", "note": "This is one small glass. Its step scatters from glass to glass by 0.6 to 1.2 V, depending on the layer, so only the mean of many is a prediction. A state's shares are as the DFT code divides it among the atoms, and another division would give other shares.", "zero_of_the_shifts": "The blank only adds HfO₂ to HfO₂, which should shift nothing, yet its vacuum step lies 0.26 ± 0.05 V from that of the stack with no layer, for an unknown cause. So the zero of these shifts is unsure by about that much, and those from the blank were mostly more negative than the measured ones.", "threshold_shift_of_all_cells_V": {"mean": 0.095, "standard_error": 0.073, "cells": 124, "mean_from_the_stack_with_no_layer": 0.362}, "r2SCAN": {"vacuum_step_hafnia_less_silica_eV": -2.131, "slab_gap_eV": 3.205, "highest_filled_state_shares": {"O": 0.96, "Si": 0.0, "Hf": 0.03, "Al": 0.01, "W": 0.0}, "lowest_empty_state_shares": {"O": 0.39, "Si": 0.01, "Hf": 0.06, "Al": 0.01, "W": 0.53}, "threshold_shift_V": 0.986, "largest_force_left_eV_per_angstrom": 0.808, "dopants": {"Al": {"effective_coordination_number": 4.17, "oxygen_bond_angstrom": 1.79, "share_of_its_oxygens_on_Si": 0.23, "share_of_its_oxygens_on_Hf": 0.62}, "W": {"effective_coordination_number": 4.56, "oxygen_bond_angstrom": 1.843, "share_of_its_oxygens_on_Si": 0.15, "share_of_its_oxygens_on_Hf": 0.6}}, "Si_O_Si_bridges": 44, "oxygens_on_one_Si": 8, "O_O_bonds": 0}, "structure_from_the_learned_potentials": {"cell_angstrom": [10.5, 10.5, 29.0], "elements": "O O O O O O O O O Si O O Si Si O Si Si Si O O O O O O O Si O O O O O Si O O O O O O O O O O Si Si Si O Si O O O Si O O O Si Si O O Si Si Si O Si O Si Si O O Si O Si Si O Hf O O Hf Hf Hf O O Hf Hf O O O O Hf O O O O Hf Hf Hf Hf Hf O O O O Hf Hf O O O Hf O Hf O O O Hf Hf O O Hf O O Hf O Hf O O O Hf Hf O O O O O O Hf O O O O O O O O O O O O O O O Al W O O O W Al O O O O O O O W O O Al O W Al", "tags": "01101110110101000101001000100111001000011100110111111101000100000100111121112212122111121122111111222112222212221121222222121221111122122212111111111111111111111111111111", "positions_angstrom": [[2.528, 2.356, 7.609], [2.604, 7.712, 11.062], [9.885, 0.583, 10.362], [9.384, 2.866, 5.336], [2.405, 2.9, 12.097], [0.428, 4.594, 11.572], [1.749, 8.548, 13.927], [5.701, 1.542, 7.994], [4.198, 2.212, 10.122], [1.626, 7.765, 9.793], [9.777, 0.232, 5.606], [0.466, 6.697, 10.108], [1.121, 2.605, 8.383], [9.824, 0.742, 11.978], [4.651, 5.591, 5.066], [5.046, 5.304, 8.22], [5.757, 1.38, 6.381], [9.862, 9.641, 9.644], [10.267, 6.33, 7.421], [8.281, 0.613, 12.316], [6.161, 8.542, 7.724], [0.676, 4.146, 8.226], [4.453, 8.711, 12.73], [8.3, 8.687, 6.054], [2.06, 7.514, 8.207], [2.782, 2.344, 5.99], [3.423, 0.403, 11.728], [6.246, 7.569, 5.281], [6.214, 5.723, 7.188], [8.912, 8.781, 10.664], [0.91, 9.206, 9.734], [9.983, 5.694, 10.86], [2.756, 3.814, 5.302], [6.211, 10.37, 5.907], [6.837, 2.027, 10.326], [10.495, 1.789, 7.541], [9.468, 9.701, 8.06], [2.093, 6.323, 5.897], [4.251, 1.66, 5.768], [4.95, 9.189, 10.092], [1.187, 2.425, 9.967], [6.893, 7.426, 10.174], [6.706, 8.83, 6.227], [8.045, 3.649, 5.922], [4.683, 9.854, 11.573], [4.808, 2.658, 12.63], [3.29, 5.213, 5.885], [7.161, 7.303, 16.035], [10.384, 2.218, 12.28], [4.757, 6.676, 9.051], [3.694, 2.029, 11.656], [5.617, 4.046, 9.051], [5.921, 0.269, 12.011], [8.911, 6.442, 11.796], [1.117, 7.121, 6.936], [7.0, 1.456, 11.847], [1.428, 1.684, 5.341], [7.371, 4.934, 5.094], [9.78, 4.975, 8.188], [0.95, 3.071, 11.441], [6.162, 5.963, 5.583], [6.855, 2.518, 5.946], [9.676, 9.382, 6.489], [8.59, 4.231, 7.362], [10.389, 1.69, 5.91], [5.705, 7.998, 9.227], [3.717, 4.89, 7.415], [0.492, 8.458, 6.244], [7.92, 7.698, 11.411], [9.126, 5.042, 9.652], [5.6, 2.451, 9.346], [0.586, 9.565, 14.328], [3.569, 9.161, 23.934], [5.193, 4.667, 19.36], [1.405, 9.8, 17.666], [4.874, 6.35, 15.783], [1.82, 2.76, 23.504], [1.821, 8.009, 23.501], [1.747, 3.008, 20.003], [7.072, 6.72, 23.87], [2.19, 2.434, 16.728], [3.57, 5.345, 22.403], [5.321, 8.008, 23.502], [9.912, 8.993, 15.275], [8.868, 9.627, 18.428], [4.6, 4.308, 17.489], [6.981, 5.161, 20.31], [0.074, 0.095, 22.403], [10.431, 10.441, 20.333], [1.093, 0.382, 15.311], [0.068, 3.911, 23.927], [5.319, 9.475, 22.114], [1.844, 9.692, 19.664], [5.332, 0.919, 19.358], [5.265, 8.186, 19.826], [8.729, 8.353, 16.718], [8.966, 1.269, 19.649], [10.421, 2.67, 20.155], [0.071, 6.721, 23.87], [3.572, 1.471, 23.876], [1.821, 4.224, 22.112], [8.748, 5.06, 19.347], [7.964, 3.087, 17.102], [8.823, 9.479, 22.11], [1.823, 1.498, 21.922], [8.824, 6.75, 21.916], [8.82, 2.758, 23.497], [0.071, 9.162, 23.928], [9.017, 8.447, 19.994], [7.068, 3.909, 23.923], [5.317, 1.496, 21.916], [7.072, 1.469, 23.867], [5.62, 7.528, 14.151], [1.815, 6.436, 19.748], [5.32, 6.747, 21.918], [8.818, 6.978, 18.57], [5.319, 2.759, 23.497], [8.82, 4.228, 22.109], [8.826, 1.499, 21.914], [0.07, 5.344, 22.402], [1.823, 6.746, 21.918], [7.071, 0.093, 22.401], [1.489, 6.866, 17.778], [3.571, 3.912, 23.929], [7.142, 4.849, 17.707], [7.07, 5.344, 22.402], [3.571, 0.094, 22.407], [0.031, 5.452, 20.312], [1.93, 5.1, 15.657], [10.035, 6.535, 16.134], [3.527, 5.299, 20.307], [3.712, 0.001, 20.289], [1.823, 9.473, 22.11], [8.822, 8.011, 23.498], [7.134, 0.589, 20.272], [3.57, 6.719, 23.874], [0.071, 1.47, 23.873], [5.318, 4.226, 22.107], [5.529, 9.595, 18.449], [7.071, 9.16, 23.927], [6.788, 1.572, 17.676], [4.413, 1.068, 17.329], [0.576, 8.077, 19.966], [4.303, 3.785, 14.879], [5.15, 9.172, 15.394], [1.702, 4.479, 18.603], [8.172, 3.071, 19.163], [7.099, 8.295, 20.454], [5.409, 6.624, 18.591], [2.861, 7.841, 12.783], [5.832, 0.13, 16.248], [6.085, 5.277, 13.533], [9.789, 4.343, 17.498], [7.186, 2.75, 12.829], [5.905, 3.578, 13.941], [6.13, 6.175, 16.981], [4.19, 2.723, 19.354], [5.784, 1.303, 14.979], [1.811, 1.303, 18.928], [3.135, 8.047, 19.756], [7.515, 9.996, 16.217], [7.081, 7.948, 12.788], [0.093, 10.202, 12.93], [1.101, 1.005, 17.046], [7.113, 3.515, 15.363], [3.679, 6.545, 13.67], [3.598, 5.406, 15.03], [9.914, 1.564, 17.435], [0.711, 5.498, 16.921], [3.822, 2.753, 17.443]]}, "structure_after_r2SCAN": {"cell_angstrom": [10.5, 10.5, 29.0], "elements": "O O O O O O O O O Si O O Si Si O Si Si Si O O O O O O O Si O O O O O Si O O O O O O O O O O Si Si Si O Si O O O Si O O O Si Si O O Si Si Si O Si O Si Si O O Si O Si Si O Hf O O Hf Hf Hf O O Hf Hf O O O O Hf O O O O Hf Hf Hf Hf Hf O O O O Hf Hf O O O Hf O Hf O O O Hf Hf O O Hf O O Hf O Hf O O O Hf Hf O O O O O O Hf O O O O O O O O O O O O O O O Al W O O O W Al O O O O O O O W O O Al O W Al", "tags": "01101110110101000101001000100111001000011100110111111101000100000100111121112212122111121122111111222112222212221121222222121221111122122212111111111111111111111111111111", "positions_angstrom": [[2.528, 2.356, 7.609], [2.752, 7.766, 10.939], [9.887, 0.613, 10.293], [9.384, 2.866, 5.336], [2.481, 2.915, 12.061], [0.442, 4.559, 11.585], [2.035, 8.575, 13.783], [5.701, 1.542, 7.994], [4.333, 2.242, 10.144], [1.671, 7.784, 9.772], [9.777, 0.232, 5.606], [0.564, 6.688, 10.169], [1.121, 2.605, 8.383], [9.929, 0.708, 11.912], [4.651, 5.591, 5.066], [5.046, 5.304, 8.22], [5.757, 1.38, 6.381], [9.9, 9.652, 9.611], [10.267, 6.33, 7.421], [8.386, 0.598, 12.314], [6.161, 8.542, 7.724], [0.676, 4.146, 8.226], [4.616, 8.781, 12.628], [8.3, 8.687, 6.054], [2.06, 7.514, 8.207], [2.782, 2.344, 5.99], [3.485, 0.406, 11.67], [6.246, 7.569, 5.281], [6.214, 5.723, 7.188], [8.966, 8.787, 10.618], [0.94, 9.219, 9.727], [10.042, 5.692, 10.868], [2.756, 3.814, 5.302], [6.211, 10.37, 5.907], [7.022, 1.967, 10.124], [10.495, 1.789, 7.541], [9.468, 9.701, 8.06], [2.093, 6.323, 5.897], [4.251, 1.66, 5.768], [5.018, 9.222, 10.01], [1.216, 2.412, 9.966], [6.944, 7.413, 10.142], [6.706, 8.83, 6.227], [8.045, 3.649, 5.922], [4.774, 9.902, 11.469], [4.84, 2.606, 12.683], [3.29, 5.213, 5.885], [7.358, 7.332, 15.676], [10.474, 2.174, 12.291], [4.776, 6.668, 9.067], [3.756, 2.023, 11.635], [5.674, 4.064, 9.04], [6.01, 0.345, 11.853], [8.972, 6.452, 11.79], [1.117, 7.121, 6.936], [7.175, 1.417, 11.644], [1.428, 1.684, 5.341], [7.371, 4.934, 5.094], [9.78, 4.975, 8.188], [1.008, 3.058, 11.439], [6.162, 5.963, 5.583], [6.855, 2.518, 5.946], [9.676, 9.382, 6.489], [8.59, 4.231, 7.362], [10.389, 1.69, 5.91], [5.742, 7.981, 9.208], [3.717, 4.89, 7.415], [0.492, 8.458, 6.244], [8.0, 7.698, 11.35], [9.163, 5.072, 9.661], [5.694, 2.471, 9.304], [0.905, 9.634, 14.127], [4.04, 9.424, 23.485], [5.663, 4.84, 19.168], [2.018, 10.035, 17.244], [5.068, 6.39, 15.564], [2.291, 3.024, 23.055], [2.291, 8.272, 23.053], [2.168, 3.296, 19.523], [7.542, 6.983, 23.422], [2.618, 2.609, 16.293], [4.04, 5.608, 21.954], [5.791, 8.272, 23.054], [10.295, 9.09, 15.14], [9.275, 9.705, 18.01], [5.414, 4.463, 17.231], [7.506, 5.354, 19.909], [0.544, 0.359, 21.954], [10.901, 10.722, 19.888], [1.438, 0.536, 14.924], [0.538, 4.174, 23.478], [5.79, 9.739, 21.665], [2.315, 9.958, 19.237], [5.758, 1.254, 18.932], [5.733, 8.443, 19.284], [9.015, 8.325, 16.387], [9.374, 1.414, 19.165], [10.791, 3.036, 19.612], [0.542, 6.985, 23.421], [4.042, 1.734, 23.427], [2.291, 4.488, 21.663], [9.287, 5.076, 18.992], [8.485, 3.219, 16.71], [9.293, 9.743, 21.661], [2.293, 1.761, 21.473], [9.294, 7.014, 21.467], [9.291, 3.022, 23.048], [0.542, 9.426, 23.479], [9.46, 8.553, 19.572], [7.538, 4.172, 23.474], [5.788, 1.76, 21.467], [7.542, 1.733, 23.418], [5.814, 7.654, 14.06], [2.277, 6.716, 19.243], [5.791, 7.011, 21.47], [9.325, 7.064, 18.217], [5.789, 3.022, 23.048], [9.29, 4.491, 21.66], [9.296, 1.763, 21.465], [0.54, 5.608, 21.953], [2.293, 7.01, 21.47], [7.541, 0.356, 21.952], [1.789, 7.086, 17.28], [4.041, 4.175, 23.481], [7.843, 5.048, 17.268], [7.54, 5.608, 21.953], [4.041, 0.357, 21.959], [0.565, 5.691, 19.886], [2.213, 5.172, 15.192], [10.277, 6.563, 15.68], [3.939, 5.555, 19.892], [4.202, 0.234, 19.837], [2.294, 9.736, 21.661], [9.292, 8.275, 23.05], [7.563, 0.771, 19.844], [4.041, 6.983, 23.425], [0.541, 1.733, 23.425], [5.788, 4.489, 21.659], [5.951, 9.876, 17.908], [7.541, 9.424, 23.478], [7.359, 1.624, 17.256], [4.915, 1.446, 16.968], [1.055, 8.344, 19.537], [4.553, 3.742, 14.935], [5.365, 9.333, 15.199], [2.205, 4.752, 18.109], [8.481, 3.189, 18.773], [7.525, 8.504, 20.016], [5.893, 6.766, 18.254], [3.082, 7.843, 12.624], [6.253, 0.22, 15.978], [6.15, 5.149, 13.354], [10.312, 4.398, 17.141], [7.342, 2.854, 12.445], [6.163, 3.45, 13.755], [6.44, 6.065, 16.654], [4.672, 3.001, 19.102], [6.2, 1.416, 14.67], [2.215, 1.564, 18.534], [3.607, 8.29, 19.265], [7.85, 9.969, 15.794], [7.221, 8.036, 12.723], [0.271, 10.113, 12.717], [1.553, 1.207, 16.648], [7.472, 3.574, 15.053], [3.942, 6.532, 13.381], [3.91, 5.406, 14.698], [10.332, 1.715, 17.064], [1.056, 5.658, 16.476], [4.38, 3.108, 16.632]]}, "run_times": ["melt and quench of 2 cells with the learned potential PET-MAD, 64 runs (170 atoms): 2,884 to 5,459 s each on 4 vCPUs (AMD EPYC).", "r²SCAN relaxation, 127 runs (170 atoms): 126 to 1,342 s each on 16 vCPUs (AMD EPYC, Intel Xeon).", "HSE06 single point, 4 runs (170 atoms): 478 to 1,537 s each on 16 vCPUs (AMD EPYC, Intel Xeon)."]}